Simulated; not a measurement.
{"formula": "SiP", "space_group": "Cmc2_1", "property": "relaxed structure and ground state", "method": {"name": "BLYP", "program": "dft", "in_general": "The crystal is relaxed with density functional theory in a plane-wave PAW code, using BLYP, a GGA functional, with spin. DFT starts from a learned potential's guess (PET-MAD or PET-OMat) where that lies near the starting structure, and from the starting structure too where the guess goes far. A few collinear magnetic orders are tried wherever a moment survives, and the relaxation keeps the starting symmetry unless such an order lowers it. All this is at 0 K, for perfectly ordered crystals, without zero-point energy, spin–orbit coupling, a Hubbard U or long-range dispersion forces."}, "caution": "Some of these results are doubtful; see the notes after them.", "values": {"volume_Å3_per_atom": 36.11, "density_g_per_cm3": 1.36, "formation_energy_eV_per_atom": -0.176, "band_gap_eV": 1.86, "least_direct_gap_eV": 1.96, "magnetic_order": "none"}, "structure": {"cell": {"a": 3.597, "b": 21.015, "c": 22.933}, "sites": [["Si", "4a", 0, 0.0666, 0], ["Si", "4a", 0, 0.1767, 0.0259], ["Si", "4a", 0, 0.1961, 0.569], ["Si", "4a", 0, 0.1994, 0.4657], ["Si", "4a", 0, 0.4394, 0.9568], ["Si", "4a", 0, 0.4427, 0.0602], ["P", "4a", 0, -0.0058, 0.5856], ["P", "4a", 0, 0.1076, 0.4107], ["P", "4a", 0, 0.2375, 0.9402], ["P", "4a", 0, 0.3037, 0.5872], ["P", "4a", 0, 0.3509, 0.1152], ["P", "4a", 0, 0.453, 0.4387]], "relaxed_in": "BLYP", "starting_structure": "a measured one from the Crystallography Open Database", "before_relaxation": {"space_group": "Cmc2_1", "cell": {"a": 3.526, "b": 20.563, "c": 13.666}, "sites": [["Si", "4a", 0, 0.06, 0], ["Si", "4a", 0, 0.1707, 0.0422], ["Si", "4a", 0, 0.2019, 0.6147], ["Si", "4a", 0, 0.2048, 0.443], ["Si", "4a", 0, 0.4326, 0.9279], ["Si", "4a", 0, 0.4358, 0.0994], ["P", "4a", 0, 0.0003, 0.6423], ["P", "4a", 0, 0.1138, 0.3497], ["P", "4a", 0, 0.231, 0.9001], ["P", "4a", 0, 0.3104, 0.6447], ["P", "4a", 0, 0.3445, 0.1928], ["P", "4a", 0, 0.4588, 0.3975]]}}, "measured": ["The calculation began from the structure of COD 7229436 (Li et al., CrystEngComm, 2017, doi:10.1039/C7CE01676J)."], "notes_on_the_results": {"notes": ["Relaxed SiP: space group Cmc2_1, 24 atoms in the primitive cell, 36.11 Å³ per atom, 1.36 g/cm³", "Neighbours: Si1, Si2, Si3, Si4, Si5 and Si6 have 3 P at 2.30 to 2.34 Å and 1 Si at 2.37 to 2.39 Å [SiP₃, with angles of 102, 110 and 114°]. P1, P2, P3, P4, P5 and P6 have 3 Si at 2.30 to 2.34 Å.", "The strongest bonds, judged by their lengths, form layers, and the shortest contact between those is P–P at 7.72 Å.", "DFT ends in this structure from a learned potential's guess, which lay near the starting structure.", "Formation energy: −0.176 eV per atom, from Si (space group Fd-3m) and black P (space group Cmce; measured enthalpies usually start from red P or else from white P, which lies higher).", "Magnetism: no moments survive from a start with parallel spins.", "Band gap (BLYP): 1.86 eV, indirect, from a point near k = (0.1, 1, 0) to Γ. The least direct gap is 1.96 eV, at the zone-boundary point k = (0, 1, 0). Here k is in the reciprocal axes of the conventional cell."], "on_the_method": {"caveats": ["Its layers, chains or molecules are all but unbound in this functional, so its volume probably depends on where the relaxation stopped."]}}, "run_times": {"this_calculation": ["BLYP single point (24 atoms, 20 k-points, spin-polarised): 19 s on 4 vCPUs (AMD EPYC).", "BLYP relaxation, unconverged (24 atoms, 20 k-points, 30 steps): 6.8 min on 4 vCPUs (Intel Xeon).", "BLYP relaxation, 2 runs (24 atoms): 12 s (20 k-points, 3 steps) and 33 s (48 k-points, 2 steps) on 16 vCPUs.", "BLYP single point with band energies, 3 runs (24 atoms, 20 k-points): from 12 s (bands at 27 k-points) to 37 s (bands at 43 k-points) on 16 vCPUs, summing to 80 s.", "Together these used 62 vCPU-minutes."]}}